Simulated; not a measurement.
{"formula": "Tc", "space_group": "P6_3/mmc", "property": "sound speeds, the Debye temperature, and rough estimates of the thermal conductivity", "method": {"name": "Christoffel's equation for sound, starting from the crystal as relaxed in OFR2", "program": "VASP 6.6.1", "run_in": "OFR2", "by_quantity": ["Debye temperature, longitudinal speed of sound, transverse speed of sound: OFR2, from the elastic constants"], "in_general": "The elastic constants, from strained cells in the ground state's own method, give the speeds and the Debye temperature. Cahill's model gives the conductivity of a glass, and Slack's formula a rough one for the crystal, with no scattering calculated and the anharmonicity guessed from Poisson's ratio. In our test on 51 measured crystals, with r²SCAN's elastic constants, Slack's was typically off by a factor of 2.6, either way. The ground state's own program gives the stresses. Our own scripts fit the elastic constants to them, and apply the published formulas."}, "values": {"longitudinal_sound_speed_of_a_polycrystal_in_km/s": 6.64, "shear_sound_speed_of_a_polycrystal_in_km/s": 3.48, "Debye_mean_of_the_sound_speeds_in_km/s": 3.89, "highest_sound_speed_in_any_direction_in_km/s": 7.09, "lowest_sound_speed_in_any_direction_in_km/s": 3.3, "acoustic_impedance_of_a_polycrystal_in_MRayl": 76.7, "Debye_temperature_from_the_elastic_constants_in_K": 479, "least_lattice_thermal_conductivity_at_300_K_by_Cahill's_model_in_W/(m_K)": 1.09, "lattice_thermal_conductivity_at_300_K_by_Slack's_formula_in_W/(m_K)": null}, "structure": {"cell": {"a": 2.728, "c": 4.368}, "sites": [["Tc", "2c", "1/3", "2/3", 0.25]], "relaxed_in": "OFR2", "starting_structure": "a measured one from the Crystallography Open Database"}, "notes_on_the_results": {"notes": ["Sound, from the elastic constants by VASP's OFR2: in a polycrystal 6.64 km/s lengthwise and 3.48 in shear, from a bulk modulus of 322 GPa, a shear modulus of 140 GPa and a density of 11.55 g/cm³. Its acoustic impedance is 76.7 MRayl.", "The three waves' speeds in km/s are 6.69, 3.40 and 3.30 along a; 7.09, 3.30 and 3.30 along c. Over all directions they range from 3.30 to 7.09.", "Debye temperature: 479 K, from a mean speed of 3.89 km/s, which is over the single crystal's directions and weights the slowest waves most.", "Cahill's model gives 1.09 W/(m K) at 300 K for the conductivity that its lattice would have as a glass, which is roughly the least that it could have.", "In OFR2 it is a metal, whose electrons carry and scatter heat, so Slack's estimate is left out."]}, "run_times": {"this_calculation": ["The learned potential PET-OMat, finite-difference Hessian to precondition DFT's relaxation, 4 runs (2 atoms): 1 to 11 s each on 4 vCPUs (AMD EPYC), summing to 23 s.", "VASP, OFR2 relaxation in a fixed cell for the elastic constants, 2 runs (2 atoms, 17,100 k-points, 1 step): 88 s to 1.9 min each on 16 vCPUs (AMD EPYC).", "VASP, OFR2 relaxation in a fixed cell for the elastic constants, 2 runs (2 atoms, 17,100 k-points, 9 steps): 33 to 35 min each on 32 vCPUs (AMD EPYC).", "Together these used 37 vCPU-hours."]}}